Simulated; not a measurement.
{"formula": "K2TlI3", "space_group": "Immm", "property": "Bader charges", "method": {"name": "r²SCAN+rVV10, with Bader's analysis of the density", "program": "our DFT code", "known_error": "In our tests on over 100 crystals, our DFT code's and VASP's mean charges of an element differed by 0.01 e in the median, and by about 0.3 e at most, in perchlorates, where our DFT code's match a calculation with all the electrons."}, "notes": ["A Bader charge is not an oxidation state: in a salt it's usually smaller, and in an alloy it also counts how the atoms share the space.", "Our own script averages the atoms' charges, and gives any maximum of the density on a bond between two like atoms of a non-metal or metalloid to those atoms.", "The values leave out spin–orbit coupling.", "The remaining notes are on the crystal's structure and ground state.", "Without spin–orbit coupling, the gap in r²SCAN+rVV10 of a halide of Tl or Pb is typically about 10% too narrow.", "With spin–orbit coupling a gap in r²SCAN+rVV10 is usually too narrow, so it needn't be nearer the real one than the gap without."], "values": {"mean_charges_e": {"K": 0.83, "Tl": 0.59, "I": -0.75}, "mean_basin_volumes_Å3": {"K": 22.8, "Tl": 34.3, "I": 58.8}}, "structure": {"cell": {"a": 4.936, "b": 6.984, "c": 14.871}, "sites": [["K", "4i", 0, 0, 0.3341], ["Tl", "2a", 0, 0, 0], ["I", "2d", 0.5, 0, 0.5], ["I", "4j", 0.5, 0, 0.1674]], "relaxed_in": "r²SCAN+rVV10", "starting_structure": "a calculated one from the Alexandria database"}, "ground_state": {"method": "r²SCAN+rVV10", "program": "our DFT code", "energy_above_hull_meV_per_atom": 8, "magnetic_order": "none"}, "run_times": {"this_property": ["Our DFT code, r²SCAN+rVV10 single point with Bader charges (6 atoms, 144 k-points): 20 s on 4 vCPUs (Intel Xeon)."]}}